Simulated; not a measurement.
{"formula": "CrTi3Te8", "space_group": "R-3m", "property": "band gap", "method": {"name": "HSE06, without phonons or spin–orbit coupling", "program": "dft", "known_error": "In our tests HSE06 left no gap in two magnets that are measured to have one of about 1 eV or more."}, "notes": ["The calculation keeps the crystal's symmetry, so it could miss a gap that needs orbitals or charges to order, or atoms to pair.", "The remaining notes are on the crystal's structure and ground state.", "r²SCAN+rVV10 can give a metal moments that are too large, or that the real one lacks, and can choose the wrong order."], "structure": {"cell": {"a": 7.513, "c": 20.558}, "sites": [["Cr", "3a", 0, 0, 0], ["Ti", "9e", 0.5, 0, 0], ["Te", "6c", 0, 0, 0.25], ["Te", "18h", 0.1649, 0.8351, 0.0824]], "relaxed_in": "r²SCAN+rVV10", "starting_structure": "a calculated one from the Alexandria database"}, "values": {"band_gap_eV": 0.0}, "ground_state": {"method": "r²SCAN+rVV10", "program": "dft", "energy_above_hull_meV_per_atom": 13, "band_gap_eV": 0.0, "band_gap_with_spin_orbit_eV": 0.0, "magnetic_order": "antiferromagnetic"}, "run_times": {"this_property": ["HSE06 single point with band energies, 2 runs (24 atoms, 24 k-points, bands at 9 k-points, spin-polarised): 2.7 to 3.0 min each on 32 vCPUs (AMD EPYC).", "PBEsol+U single point, 6 runs (24 atoms, 6 k-points, spin-polarised): 17 to 29 s each on 4 vCPUs (AMD EPYC), summing to 2.5 min.", "PBEsol+U search for the lowest filling of the orbitals (24 atoms, 6 k-points, spin-polarised, light settings): 2.2 min on 4 vCPUs (AMD EPYC).", "Together these used 3.4 vCPU-hours."]}}